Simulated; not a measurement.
{"property": "adsorption energy", "adsorbate": "Hf(OiPr)4", "adsorbate_name": "tetraisopropoxohafnium", "adsorbate_formula": "C12H28HfO4", "surface": "bare TiN(100)", "series": ["Adsorption of compounds of Hf on bare TiN(100), changing the ligands", "Adsorption of Hf(OiPr)4 on the metals, nitrides and oxides that meet in selective deposition, changing the surface"], "definition": "The energy of the slab with one adsorbate, less those of the relaxed clean slab and the free adsorbate, so that a negative one means binding. It has no zero-point, thermal or spin–orbit term.", "method": "Plane-wave PAW DFT, with a dipole correction and Gaussian smearing of 0.2 eV, extrapolated to none. r²SCAN+rVV10 relaxed the slabs at a cutoff of 570 eV with a shifted 2×2 mesh, and their energies are single points with a shifted 3×3 mesh. rev-vdW-DF2 and vdW-DF2 each relaxed the lowest structure and its references again, with no search of its own (so a looser form may be lower in it) and with the slab scaled to its own lattice, at 510 eV (570 for vdW-DF2). The free adsorbate is in a box, at Γ with 0.01 eV of smearing, relaxed from a conformer that the learned potential OrbMol chose. The DFT code's cutoffs are the middle of a smooth edge, and its single points have its search for lower electronic states. The slab's runs have no spin.", "slab": "The slab was cut from the bulk crystal, with 4 atomic layers. The lowest 2 are held at the bulk's places. Its pattern was then repeated in a wider cell. Its cell has 80 Ti and 80 N, and one adsorbate on one side, which is 0.56 per nm².", "search": "The learned potential PET-MAD with D3 and another learned potential proposed poses from 240 starts and 48 further moves. DFT took a few steps in 10 trials, and went on to relax 2. The search was for the whole molecule, and didn't look for its reactions, whose products may lie much lower. Starts were put in contact, so a barrier may lie between the gas and a structure here.", "known_errors": "Against 5 measured energies of small molecules on RuO₂, IrO₂ and TiN, r²SCAN+rVV10 failed our check. It missed them by 0.47 eV on average (41% of their mean), mostly binding too strongly. The other methods' errors in the energies were 31% in rev-vdW-DF2, 17% in vdW-DF2 and 36% in RPBE. None of those adsorbates had Hf. Against the RPA on its own structures, on Cu, Ru, Mo and TiN, r²SCAN+rVV10 bound molecules more strongly by 0.42 eV on average (44%, in 38 cases), and atoms and radicals by 0.45 eV (12%, in 17). rev-vdW-DF2 did so by 21% and 13%. In 70 random cases, two searches that were at least as thorough as this one differed by over 0.05 eV in five (by up to 1.2 eV, or about 50%), and in a sixth only one of them found a minimum with the molecule whole. So a lower structure is missed in a few per cent or more. In 25 cases, 1.3 to 2 times the area moved the energy by 0.02 eV on average (1%), and 0.19 at most. On ten metallic faces two more held layers moved CO's and O's energies by 0.06 eV on average (2%), and by 0.13 at most. ", "notes": ["The energies count from a single molecule, but its vapour can be largely dimers or larger clusters, from which it would bind less strongly."], "adsorption_energy_eV": {"r²SCAN+rVV10": -4.08, "rev-vdW-DF2": -3.39, "vdW-DF2": -2.89}, "agreement": "The 3 functionals agree on the sign. They span 1.19 eV, or 29% of r²SCAN+rVV10's value.", "log10_of_the_desorption_rate_per_s": {"about": "Only an estimate, which takes the binding energy for the barrier. Its prefactor of 1e16 per second is assumed, and could be off by two or three powers of ten. Each 0.1 eV of error in the energy is about another, and r²SCAN+rVV10 mostly binds too strongly, so the true rate is probably higher, and may lie outside the range. A reaction may come first.", "150 °C": {"r²SCAN+rVV10": -33, "range_over_the_functionals": [-33, -18]}, "300 °C": {"r²SCAN+rVV10": -20, "range_over_the_functionals": [-20, -9]}}, "in_r²SCAN+rVV10": {"geometry": {"about": "A bond here is a distance within 0.4 Å of the sum of two covalent radii, or 0.3 Å with H.", "binding": "Its Hf is bonded to 1 N of the surface; 4 of its O are each bonded to 1 Ti of the surface.", "bonds_to_the_surface": {"adsorbate Hf (which had bonds to 4 O) to surface N (which had bonds to 5 Ti)": {"ang": [1.98], "bond_index_ICOBI": [1.11]}, "adsorbate O (which had bonds to 1 C and 1 Hf) to surface Ti (which had 5 N among its neighbours)": {"ang": [2.16, 2.19, 2.2, 2.2], "bond_index_ICOBI": [0.32, 0.31, 0.3, 0.3]}}, "height_of_its_lowest_Hf_over_the_outermost_N_and_Ti_ang": 2.12, "its_most_changed_bonds_free_and_adsorbed_ang": {"Hf–O": [[1.919, 2.076], [1.92, 2.075], [1.92, 2.075], [1.922, 2.074]], "C–O": [[1.404, 1.42], [1.404, 1.417], [1.404, 1.414], [1.405, 1.412]]}, "largest_move_in_the_slab_but_for_H_ang": {"Ti": 0.18}, "shortest_distance_to_its_periodic_images_ang": 4.21}, "parts_of_the_energy_eV": {"straining_the_slab": 0.84, "straining_the_adsorbate": 3.47, "between_its_periodic_images_without_the_slab": -0.01, "joining_the_two_in_those_shapes": -8.38}, "rVV10's_term_within_the_whole_eV": -1.53, "bader_charges_e": {"net_on_the_adsorbate's_atoms": -0.54, "at_its_closest_bonds_before_and_after": {"adsorbate Hf (which had bonds to 4 O)": [2.64, 2.43], "surface N (which had bonds to 5 Ti)": [-1.78, -1.84], "adsorbate O (which had bonds to 1 C and 1 Hf)": [-1.27, -1.27], "surface Ti (which had 5 N among its neighbours)": [1.84, 1.88]}}, "dipole_of_the_free_adsorbate_debye": 0.11, "work_function_clean_and_covered_eV": [2.79, 2.06], "d_band_centre_of_the_clean_site_from_the_fermi_level_eV": {"Ti": 0.83}, "other_relaxed_structures": [{"binding": "Its Hf is bonded to 1 N of the surface; 4 of its O are each bonded to 1 Ti of the surface.", "closest_bonds": ["adsorbate Hf (which had bonds to 4 O) to surface N (which had bonds to 5 Ti), 1.98 Å", "adsorbate O (which had bonds to 1 C and 1 Hf) to surface Ti (which had 5 N among its neighbours), 2.17 Å"], "energy_from_the_same_zero_eV": -4.03}], "structure": {"about": "In Å, from the slab's nearest atom, with z along the outward normal.", "cell_ang": [[13.359, 0.0, 0.0], [0.0, 13.359, 0.0], [0.0, 0.0, 30.0]], "adsorbate": ["Hf 0.00 -0.01 1.98", "C 2.18 -0.80 4.42", "C 2.84 -1.08 3.08", "C 3.19 -2.55 2.93", "O 1.96 -0.66 2.06", "H 2.83 -1.05 5.26", "H 1.27 -1.39 4.52", "H 1.93 0.27 4.50", "H 3.77 -0.48 3.00", "H 2.29 -3.13 2.74", "H 3.68 -2.94 3.84", "H 3.90 -2.70 2.11", "C -2.79 -2.97 2.80", "C -1.32 -2.69 3.12", "C -0.57 -3.98 3.41", "O -0.67 -1.97 2.09", "H -3.25 -2.08 2.38", "H -3.33 -3.26 3.70", "H -2.86 -3.81 2.10", "H -1.30 -2.07 4.03", "H 0.46 -3.78 3.72", "H -0.55 -4.60 2.51", "H -1.07 -4.55 4.20", "C -4.12 0.74 3.22", "C -2.74 1.35 3.04", "C -2.00 1.38 4.37", "O -1.98 0.61 2.10", "H -4.04 -0.27 3.63", "H -4.64 0.69 2.26", "H -4.72 1.34 3.90", "H -2.85 2.38 2.66", "H -1.89 0.37 4.76", "H -1.01 1.83 4.25", "H -2.54 1.97 5.11", "C 0.36 4.11 3.16", "C 1.15 2.82 3.11", "C 2.65 3.06 2.94", "O 0.64 1.96 2.10", "H -0.71 3.91 3.23", "H 0.55 4.70 2.26", "H 0.65 4.71 4.03", "H 1.02 2.30 4.08", "H 3.16 2.13 2.71", "H 3.07 3.49 3.85", "H 2.82 3.79 2.14"], "nearest_atoms_of_the_slab": ["N 0.00 0.00 0.00", "Ti 2.12 -0.70 -0.09", "Ti -0.70 -2.12 -0.09", "Ti 0.70 2.12 -0.09", "Ti -2.12 0.70 -0.09", "Ti -3.36 -3.34 -0.22", "Ti 3.36 3.35 -0.23", "Ti 3.35 -3.36 -0.23", "N -4.04 1.35 -0.07", "N 1.35 4.05 -0.08", "N 4.05 -1.34 -0.07", "N -2.70 -1.34 -0.12", "N -1.34 -4.05 -0.08", "Ti -0.69 4.70 -0.23", "Ti -4.70 -0.68 -0.24", "N -4.02 -5.35 -0.07", "N 5.35 -4.01 -0.07", "N 4.02 5.35 -0.07", "N 2.70 1.35 -0.11", "Ti 0.69 -4.70 -0.23", "N 1.35 -2.70 -0.11", "N -1.35 2.70 -0.10", "Ti -3.35 3.37 -0.23", "N 0.00 6.68 -0.07", "Ti -6.00 2.01 -0.23", "N -6.68 0.01 -0.07", "Ti 2.01 6.01 -0.23", "Ti 6.01 -2.00 -0.23"]}}, "as_the_other_functionals_relaxed_it": {"rev-vdW-DF2": {"lattice_longer_by_percent": 0.1, "bond_from_its_Hf_to_N_ang": 1.99}, "vdW-DF2": {"lattice_longer_by_percent": 2.5, "bond_from_its_Hf_to_N_ang": 2.01}}, "orbital_levels_from_the_vacuum_eV": {"about": "An empty level within 1.2 eV of the vacuum is left out.", "r²SCAN+rVV10": {"free_adsorbate": {"highest_filled": -6.18}}}, "runs_below": "They are those on the slab with its adsorbate, and any that ran out of memory. The references' had like inputs, and are left out with their warnings. The first steps were stopped after six on purpose, which the DFT code can call a failure.", "run_times": ["relaxations with a learned potential, and not DFT (205 atoms): 82 s on one shared H100.", "search for poses with the learned potential PET-MAD-S 1.6.0 and D3 (205 atoms): 4,793 s on 16 vCPUs (AMD EPYC).", "r²SCAN+rVV10 first steps from several poses in the DFT code, 3 runs (205 atoms): 1,115 to 2,172 s each on 16 vCPUs (AMD EPYC).", "r²SCAN+rVV10 relaxation, 2 runs (205 atoms): 205 to 246 s each on 16 vCPUs (AMD EPYC).", "r²SCAN+rVV10 single point, 2 runs (205 atoms): 479 to 868 s each on 32 vCPUs (AMD EPYC).", "rev-vdW-DF2 relaxation (205 atoms): 1,088 s on 16 vCPUs (AMD EPYC).", "rev-vdW-DF2 single point (205 atoms): 192 s on 32 vCPUs (AMD EPYC).", "vdW-DF2 relaxation (205 atoms): 886 s on 16 vCPUs (AMD EPYC).", "vdW-DF2 single point (205 atoms): 209 s on 32 vCPUs (AMD EPYC)."]}